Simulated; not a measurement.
{"formula": "La2FePdGe4", "space_group": "Amm2", "property": "magnetic moments under pressure", "method": {"name": "r²SCAN, from cells of slightly less and more volume with the shape and atoms relaxed, at 0 K", "program": "dft", "known_error": "In our tests of r²SCAN on three strongly magnetic metals, the net moment's fall with pressure was within 12% of the measured one in two of them, but three times too small in YFe₂, and in 29 crystals whose d ln m/d ln V was 1 or more, another meta-GGA found no magnetic order in half, and typically differed by a factor of two in the rest."}, "notes": ["The remaining notes are on the crystal's structure and ground state.", "r²SCAN puts the magnetic metals Cr, Fe and Co too low in energy beside many of their compounds, so one that has been made can seem unstable, most of all where that element is among its competing phases.", "r²SCAN can give a metal moments that are too large, or that the real one lacks, and can choose the wrong order."], "values": {"log_moment_slope_with_log_volume": 1.15, "hydrostatic_bulk_modulus_GPa": 89.2}, "structure": {"cell": {"a": 4.336, "b": 4.45, "c": 17.176}, "sites": [["La", "2a", 0, 0, 0], ["La", "2b", 0.5, 0, 0.2123], ["Fe", "2a", 0, 0, 0.7898], ["Pd", "2b", 0.5, 0, 0.4254], ["Ge", "2a", 0, 0, 0.3509], ["Ge", "2a", 0, 0, 0.6506], ["Ge", "2b", 0.5, 0, 0.569], ["Ge", "2b", 0.5, 0, 0.8535]], "relaxed_in": "r²SCAN", "starting_structure": "a calculated one from the Open Quantum Materials Database"}, "ground_state": {"method": "r²SCAN", "program": "dft", "energy_above_hull_meV_per_atom": 34, "magnetic_order": "antiferromagnetic"}, "notes_on_the_results": {"notes": ["With 2% less and more volume (steps of 0.02 in ln V), and the shape and atoms relaxed, in the same magnetic order, the pressure changes by +1.87 and −1.70 GPa, which is a bulk modulus of 89.2 GPa. Each 1% of volume changes a by 0.32%, b by 0.43% and c by 0.25%.", "The integral of the spin density's size, which is 0.38 μB per atom, changes by −2.33% when squeezed and by +2.29% when stretched, so d ln m/d ln V is 1.15."]}, "run_times": {"this_property": ["r²SCAN relaxation in a fixed cell, 6 runs (16 atoms, 270 k-points, spin-polarised): from 2.0 min (3 steps) to 2.7 min (2 steps) on 16 vCPUs, summing to 15 min."]}}